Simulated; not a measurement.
{"formula": "Bi2MgTiO6", "space_group": "P1", "property": "Raman spectrum", "method": {"name": "harmonic modes at Γ, from force constants, Born charges and Raman tensors by perturbation theory in r²SCAN, with Placzek's formula for a powder's areas at 532 nm and 300 K, off resonance", "program": "The DFT code, with our own scripts for the modes, their symmetries and their areas", "known_error": "In our tests on 40 insulators, half of 110 measured Raman lines were met within 1.4%, and nine in ten within 7%; the line of largest area was the one that is measured strongest in 8 of 10 crystals (whose spectra we took from memory), and no efficiency was set against a measured one."}, "notes": ["Strongest means of largest area. Widths aren't calculated, and a narrow line may stand taller.", "Only a few kinds of bond are examined in naming a mode's motion, so it may also stretch others.", "The vibrations are calculated without spin–orbit coupling, which can shift them with such heavy atoms.", "Stability away from Γ wasn't calculated.", "The remaining notes are on the crystal's structure and ground state.", "With spin–orbit coupling a gap in r²SCAN is usually too narrow, so it needn't be nearer the real one than the gap without."], "values": {"lines_allowed_by_symmetry": 27, "strongest_line_cm-1": 56, "strongest_line_percent_of_area": 21, "strongest_line_efficiency_1e-9_per_cm_per_sr": 800, "total_efficiency_1e-9_per_cm_per_sr": 3800, "lines": [{"frequency_cm-1": 56, "symmetry": "A", "area_percent_of_strongest": 100, "kinetic_energy_and_motion": "Bi 85%"}, {"frequency_cm-1": 67, "symmetry": "A", "area_percent_of_strongest": 40, "kinetic_energy_and_motion": "Bi 46%, O 42%"}, {"frequency_cm-1": 76, "symmetry": "A", "area_percent_of_strongest": 64, "kinetic_energy_and_motion": "O 51%, Bi 41%"}, {"frequency_cm-1": 93, "symmetry": "A", "area_percent_of_strongest": 37, "kinetic_energy_and_motion": "O 54%, Bi 38%"}, {"frequency_cm-1": 126, "symmetry": "A", "area_percent_of_strongest": 21, "kinetic_energy_and_motion": "Bi 42%, O 37%, Ti 16%"}, {"frequency_cm-1": 146, "symmetry": "A", "area_percent_of_strongest": 12, "kinetic_energy_and_motion": "Bi 63%, O 23%"}, {"frequency_cm-1": 188, "symmetry": "A", "area_percent_of_strongest": 6, "kinetic_energy_and_motion": "O 51%, Ti 24%, Bi 18%"}, {"frequency_cm-1": 216, "symmetry": "A", "area_percent_of_strongest": 12, "kinetic_energy_and_motion": "O 88%"}, {"frequency_cm-1": 225, "symmetry": "A", "area_percent_of_strongest": 25, "kinetic_energy_and_motion": "O 48%, Bi 21%, Mg 20%"}, {"frequency_cm-1": 248, "symmetry": "A", "area_percent_of_strongest": 6, "kinetic_energy_and_motion": "O 81%"}, {"frequency_cm-1": 296, "symmetry": "A", "area_percent_of_strongest": 22, "kinetic_energy_and_motion": "O 65%, Ti 20%"}, {"frequency_cm-1": 311, "symmetry": "A", "area_percent_of_strongest": 26, "kinetic_energy_and_motion": "O 85%"}, {"frequency_cm-1": 316, "symmetry": "A", "area_percent_of_strongest": 27, "kinetic_energy_and_motion": "O 76%"}, {"frequency_cm-1": 332, "symmetry": "A", "area_percent_of_strongest": 8, "kinetic_energy_and_motion": "O 75%, Mg 19%"}, {"frequency_cm-1": 342, "symmetry": "A", "area_percent_of_strongest": 11, "kinetic_energy_and_motion": "O 80%"}, {"frequency_cm-1": 364, "symmetry": "A", "area_percent_of_strongest": 6, "kinetic_energy_and_motion": "Mg 42%, O 42%"}, {"frequency_cm-1": 383, "symmetry": "A", "area_percent_of_strongest": 2, "kinetic_energy_and_motion": "O 60%, Mg 37%"}, {"frequency_cm-1": 403, "symmetry": "A", "area_percent_of_strongest": 3, "kinetic_energy_and_motion": "Mg 40%, Ti 33%, O 26%"}, {"frequency_cm-1": 427, "symmetry": "A", "area_percent_of_strongest": 2, "kinetic_energy_and_motion": "O 69%"}, {"frequency_cm-1": 446, "symmetry": "A", "area_percent_of_strongest": 3, "kinetic_energy_and_motion": "O 88%"}, {"frequency_cm-1": 491, "symmetry": "A", "area_percent_of_strongest": 8, "kinetic_energy_and_motion": "O 77%"}, {"frequency_cm-1": 532, "symmetry": "A", "area_percent_of_strongest": 3, "kinetic_energy_and_motion": "O 98%"}, {"frequency_cm-1": 550, "symmetry": "A", "area_percent_of_strongest": 3, "kinetic_energy_and_motion": "O 78%"}, {"frequency_cm-1": 596, "symmetry": "A", "area_percent_of_strongest": 4, "kinetic_energy_and_motion": "O 89%; stretches Ti–O"}, {"frequency_cm-1": 614, "symmetry": "A", "area_percent_of_strongest": 4, "kinetic_energy_and_motion": "O 91%"}, {"frequency_cm-1": 658, "symmetry": "A", "area_percent_of_strongest": "<1", "kinetic_energy_and_motion": "O 70%, Ti 29%; stretches Ti–O"}, {"frequency_cm-1": 766, "symmetry": "A", "area_percent_of_strongest": 17, "kinetic_energy_and_motion": "O 93%; stretches Ti–O"}], "optical_modes_by_where_symmetry_allows_them": {"Raman and infrared": "27A"}, "mean_electronic_permittivity": 4.96}, "structure": {"cell": {"a": 5.42, "b": 5.426, "c": 5.935, "alpha": 62.75, "beta": 64.53, "gamma": 88.65}, "sites": [["Bi", "1a", 0, 0, 0], ["Bi", "1a", 0.4697, 0.5579, -0.0047], ["Mg", "1a", 0.3232, 0.8434, 0.4232], ["Ti", "1a", 0.8179, 0.3208, 0.409], ["O", "1a", 0.1292, 0.644, 0.3057], ["O", "1a", 0.144, 0.1694, 0.2811], ["O", "1a", 0.1557, 0.6868, 0.8373], ["O", "1a", 0.6428, 0.646, 0.3012], ["O", "1a", 0.6451, 0.1497, 0.2929], ["O", "1a", 0.6525, 0.1139, 0.7907]], "relaxed_in": "r²SCAN", "starting_structure": "a calculated one from the Alexandria database"}, "ground_state": {"method": "r²SCAN", "program": "dft", "energy_above_hull_meV_per_atom": 25, "magnetic_order": "none"}, "notes_on_the_results": {"notes": ["In the vibration at 56 cm⁻¹, with the largest move of an atom taken as 0.1 Å, the first-order changes of length include −0.03 to +0.03 Å for Ti–O (1.78 to 1.96 Å long, and changing most at 1.93) and −0.05 to +0.17 Å for Bi–O (2.17 to 2.59 Å long, and changing most at 2.59).", "For the three strongest lines, the sites with at least 15% of the kinetic energy are: Bi1 (44%) and Bi2 (41%) in the A line at 56 cm⁻¹; Bi1 (31%) and O6 (21%) in the A line at 76 cm⁻¹; Bi2 (26%), Bi1 (21%) and O5 (21%) in the A line at 67 cm⁻¹. An element's sites are numbered in the structure's order.", "Polar modes are given at their transverse frequencies, with only the Raman area that is scattered within about 15 cm⁻¹ of those. Their longitudinal and oblique waves scatter at other frequencies, up to 800 cm⁻¹, and are left out of the lines, the total and the shares.", "The remaining notes are on the crystal's structure and ground state.", "Another structure of this formula, one from the Materials Project in space group R3, lies 11 meV per atom below the crystal.", "Without spin–orbit coupling, a wide gap in r²SCAN of an oxide of Bi is typically within about 10% of the measured edge of absorption."]}, "run_times": {"this_property": ["r²SCAN DFPT Γ-point phonons, permittivity and Born charges with their ground state (10 atoms, 72 k-points, further k-points of its own for the field's response): 56 s on 16 vCPUs (Intel Xeon).", "r²SCAN DFPT Γ-point phonons with their ground state (10 atoms, 294 k-points): 2.2 min on 16 vCPUs (Intel Xeon).", "r²SCAN DFPT Raman tensors and χ⁽²⁾ with their ground state (10 atoms, 3×3×3 k-mesh, 4×4×4 k-mesh for the density and further k-points of its own for the field's response): 3.6 min on 16 vCPUs (Intel Xeon).", "Together these used 1.8 vCPU-hours."]}}